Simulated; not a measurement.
{"material": "ZrH on ZnO(10-10)", "family": "contacts to zinc oxide and gallium oxide", "design": {"semiconductor": "ZnO", "face": "(10-10)", "contact": "ZrH"}, "name": "ZrH on ZnO(10-10)", "semiconductor": "ZnO", "semiconductor_face": "(10-10)", "contact": "ZrH", "contact_structure": "relaxed from COD 1540981", "contact_space_group": "P4_2/mmc", "spin": "none, so any magnetic order is left out", "terminating_element": null, "segregated_element": null, "method": "Periodic cells of alternating semiconductor and contact, each with two interfaces and its own orientation of the contact, which takes the strain. The learned potential PET-MAD chose each cell's endings and arrangement. Our DFT code then relaxed all but the semiconductor's middle in r²SCAN (PAW, 480 eV). A barrier joins r²SCAN's Fermi level to the bulk's HSE06 band edges through the electrostatic potential in that middle, with spin–orbit coupling in the valence edge. It and the interface energy are means of the cell's two interfaces. The interface energy is against the bulk semiconductor and the strained contact, whose strain energy is the learned potential's, at the chemical potentials given, which are in the middle of any range that is left free, and against the pure element for any added atoms. That with no reservoir has each cell at the potentials that favour it least, of those that the two crystals allow. A relaxation has settled once its forces are under 0.12 eV/Å and the next step promises under 0.03 eV, or once they are under 0.35 eV/Å and two steps have gained under 0.03 eV.", "check_against_measurements": {"summary": "This method failed its comparison with measurements on such contacts. Against published electron barriers of 28 contacts on ZnO and β-Ga₂O₃, it was 0.57 eV off (root mean square), and 0.28 eV too low on average. The difference between two contacts was 0.75 eV off, which is worse than the 0.25 eV of predicting none, as it makes barriers vary with the metal far more than measured ones do. Compounds and interface energies are unchecked. That comparison came before the search was made to favour stoichiometric faces, and a rerun of most of its cases was still worse than predicting none. The calculated gaps of ZnO and β-Ga₂O₃ are only 2.50 and 4.19 eV, against a measured 3.35 (as quoted in Allen's thesis, University of Canterbury, 2008) and 4.88 (as quoted by Mock et al., Physical Review B 96, 245205, 2017), so hole barriers are probably too low. So these values are this method's, and aren't known to be a real contact's.", "properties": {}}, "notes": ["every interface is clean and at 0 K; the search lets the outer 3 to 4 Å of each crystal mix, which for a reactive metal can take up most or all of the contact, as that may be only 11 Å thick", "the search is short and can miss the lowest arrangement, and the barriers have no image lowering or band bending", "the k-mesh is shifted to leave out the zone's centre, so states at a band's very edge aren't sampled; a negative barrier means that the Fermi level lies in the band, and its size is rough", "VASP supplied the band edges' small steps from the k-mesh to the true extrema, and the spin–orbit shift", "in choosing the cells, any more or less O than a stoichiometric face has was priced at whichever end of the semiconductor's range of chemical potentials favours it least"], "caution": "Some of these results are doubtful; see the notes after them.", "electron_barrier_eV": -0.44, "hole_barrier_eV": 2.94, "hse06_band_gap_eV": 2.5, "interface_energy_J_per_m2": -4.34, "interface_energy_with_no_reservoir_J_per_m2": -1.78, "values_are": "means over the cells", "cells_without_a_result": 0, "barrier_standard_error_eV": 0.27, "barrier_standard_error_is": "from the 0.27 eV by which such a contact's cells usually scatter", "chemical_potentials_against_the_elements_eV": {"Zn": -1.64, "O": -1.64, "Zr": -0.49, "H": -0.49}, "cells": [{"contact_face": "(100)", "contact_strains_percent": [5.2, -0.3], "area_angstrom2": 33.8, "formula": "H16O30Zn24Zr14", "electron_barrier_eV": -0.44, "hole_barrier_eV": 2.94, "interface_energy_J_per_m2": -4.34, "rough_electron_barriers_at_the_semiconductors_upper_and_lower_faces_from_the_field_in_its_middle_eV": [-0.36, -0.53], "k_mesh": [6, 6, 1], "largest_force_eV_per_angstrom": 0.117, "relaxation_settled": true, "thickest_mixed_layer_angstrom": 0.2, "contact_atoms": 30, "contact_atoms_over_3.6_angstrom_from_the_semiconductors": 12, "structure_from_the_learned_potential": {"lattice_angstrom": [[3.239, 5.226, 0.0], [-3.239, 5.226, 0.0], [-0.099, -2.543, 28.741]], "species": ["H", "H", "H", "Zr", "Zr", "Zr", "Zr", "O", "O", "H", "O", "Zn", "Zn", "O", "O", "O", "O", "Zn", "Zn", "Zn", "O", "Zn", "O", "Zn", "O", "Zn", "O", "Zn", "O", "Zn", "O", "Zn", "O", "Zn", "O", "Zn", "O", "Zn", "O", "Zn", "O", "Zn", "O", "Zn", "O", "Zn", "O", "Zn", "O", "Zn", "O", "Zn", "Zn", "O", "O", "O", "O", "Zn", "Zn", "O", "O", "H", "O", "Zr", "Zr", "Zr", "Zr", "H", "H", "H", "H", "H", "Zr", "H", "Zr", "Zr", "Zr", "H", "Zr", "Zr", "H", "H", "H", "H"], "cartesian_positions_angstrom": [[-0.034, 4.19, -11.391], [0.054, 6.886, -11.204], [2.137, 3.601, -11.098], [1.671, 5.578, -11.015], [-1.59, 5.579, -10.915], [0.008, 2.997, -9.602], [0.036, 8.268, -9.541], [0.152, 5.048, -9.437], [-0.037, 10.341, -9.492], [1.627, 7.036, -9.38], [-1.595, 7.055, -9.394], [0.004, 5.208, -7.446], [0.006, 0.061, -7.451], [-0.023, 3.157, -7.474], [0.014, 8.469, -7.455], [1.616, 5.829, -6.553], [-1.602, 5.834, -6.562], [-1.617, 7.814, -6.524], [1.61, 7.803, -6.494], [1.619, 5.219, -4.632], [1.619, 3.242, -4.694], [-1.619, 5.23, -4.639], [-1.62, 3.252, -4.683], [0.0, 2.62, -3.74], [0.0, 0.64, -3.74], [0.0, 7.846, -3.74], [0.0, 5.866, -3.74], [0.0, 0.008, -1.87], [0.0, 8.479, -1.87], [0.0, 5.233, -1.87], [0.0, 3.253, -1.87], [1.619, 2.62, -0.935], [-1.619, 5.866, -0.935], [-1.619, 2.62, -0.935], [1.619, 5.866, -0.935], [-1.619, 5.233, 0.935], [-1.619, 3.253, 0.935], [1.619, 5.233, 0.935], [1.619, 3.253, 0.935], [0.0, 7.846, 1.87], [0.0, 5.866, 1.87], [0.0, 2.62, 1.87], [0.0, 0.64, 1.87], [0.0, 5.233, 3.74], [0.0, 3.253, 3.74], [0.0, 0.008, 3.74], [0.0, 8.479, 3.74], [-1.62, 2.619, 4.646], [1.62, 5.867, 4.679], [1.62, 2.617, 4.643], [-1.62, 5.866, 4.679], [1.641, 5.198, 6.498], [-1.644, 5.207, 6.502], [1.637, 3.223, 6.567], [-1.63, 3.231, 6.57], [0.002, 5.848, 7.418], [-0.006, 0.642, 7.455], [0.003, 2.67, 7.476], [0.004, 7.86, 7.504], [1.632, 4.374, 9.29], [-1.624, 4.364, 9.338], [0.017, 7.635, 9.376], [0.008, 2.399, 9.512], [0.002, 5.57, 9.512], [-0.0, 0.356, 9.57], [-1.581, 2.932, 10.946], [1.567, 2.995, 10.949], [-1.442, 6.154, 10.968], [-0.018, 9.444, 11.233], [1.498, 4.274, 12.634], [-1.736, 4.264, 12.666], [1.476, 6.931, 12.708], [-0.133, 5.623, 12.708], [-1.737, 6.931, 12.75], [-0.153, 0.398, 12.805], [1.484, 2.986, 14.323], [-1.796, 2.963, 14.357], [-0.157, 4.301, 14.341], [-0.164, 5.673, 15.93], [-0.194, 0.32, 15.892], [1.455, 4.264, 15.996], [-1.768, 4.266, 16.062], [-1.784, 6.96, 15.929], [1.458, 6.929, 16.005]]}, "structure_relaxed_in_r2scan": {"lattice_angstrom": [[3.239, 5.226, 0.0], [-3.239, 5.226, 0.0], [-0.108, -2.476, 28.756]], "species": ["H", "H", "H", "Zr", "Zr", "Zr", "Zr", "O", "O", "H", "O", "Zn", "Zn", "O", "O", "O", "O", "Zn", "Zn", "Zn", "O", "Zn", "O", "Zn", "O", "Zn", "O", "Zn", "O", "Zn", "O", "Zn", "O", "Zn", "O", "Zn", "O", "Zn", "O", "Zn", "O", "Zn", "O", "Zn", "O", "Zn", "O", "Zn", "O", "Zn", "O", "Zn", "Zn", "O", "O", "O", "O", "Zn", "Zn", "O", "O", "H", "O", "Zr", "Zr", "Zr", "Zr", "H", "H", "H", "H", "H", "Zr", "H", "Zr", "Zr", "Zr", "H", "Zr", "Zr", "H", "H", "H", "H"], "cartesian_positions_angstrom": [[-0.124, 4.201, -11.39], [-0.049, 6.887, -11.224], [3.201, 4.187, -11.396], [1.59, 5.519, -11.045], [-1.697, 5.615, -10.911], [-0.046, 3.066, -9.624], [-0.036, 8.264, -9.605], [0.108, 5.094, -9.424], [-0.196, 10.305, -9.447], [1.58, 7.106, -9.572], [-1.668, 7.035, -9.32], [-0.017, 5.246, -7.456], [0.003, 0.04, -7.473], [-0.042, 3.204, -7.46], [0.005, 8.434, -7.482], [1.613, 5.837, -6.554], [-1.63, 5.835, -6.537], [-1.638, 7.815, -6.553], [1.603, 7.815, -6.507], [1.62, 5.218, -4.657], [1.62, 3.24, -4.694], [-1.62, 5.225, -4.648], [-1.622, 3.247, -4.67], [0.0, 2.62, -3.74], [0.0, 0.64, -3.74], [0.0, 7.846, -3.74], [0.0, 5.866, -3.74], [0.0, 0.008, -1.87], [0.0, 8.479, -1.87], [0.0, 5.233, -1.87], [0.0, 3.253, -1.87], [1.619, 2.62, -0.935], [-1.619, 5.866, -0.935], [-1.619, 2.62, -0.935], [1.619, 5.866, -0.935], [-1.619, 5.233, 0.935], [-1.619, 3.253, 0.935], [1.619, 5.233, 0.935], [1.619, 3.253, 0.935], [0.0, 7.846, 1.87], [0.0, 5.866, 1.87], [0.0, 2.62, 1.87], [0.0, 0.64, 1.87], [0.0, 5.233, 3.74], [0.0, 3.253, 3.74], [0.0, 0.008, 3.74], [0.0, 8.479, 3.74], [-1.622, 2.615, 4.67], [1.624, 5.864, 4.667], [1.62, 2.611, 4.663], [-1.622, 5.859, 4.67], [1.674, 5.201, 6.507], [-1.661, 5.199, 6.512], [1.627, 3.226, 6.561], [-1.665, 3.222, 6.574], [0.009, 5.82, 7.375], [0.006, 0.673, 7.47], [-0.015, 2.68, 7.485], [-0.03, 7.828, 7.523], [1.668, 4.412, 9.276], [-1.627, 4.389, 9.311], [-0.06, 7.611, 9.319], [-0.039, 2.411, 9.507], [0.027, 5.562, 9.489], [0.031, 0.383, 9.644], [-1.498, 3.022, 11.008], [1.557, 3.027, 10.969], [-1.333, 6.247, 10.853], [-0.011, 9.522, 11.239], [1.529, 4.331, 12.646], [-1.734, 4.326, 12.693], [1.504, 6.99, 12.717], [-0.106, 5.658, 12.686], [-1.709, 6.98, 12.721], [-0.12, 0.471, 12.886], [1.49, 3.036, 14.282], [-1.834, 3.018, 14.352], [-0.168, 4.272, 14.321], [-0.208, 5.661, 15.85], [-0.213, 0.372, 15.919], [1.438, 4.261, 15.982], [-1.823, 4.27, 16.005], [-1.819, 7.018, 15.949], [1.426, 6.974, 15.936]]}}], "notes_on_the_results": {"notes": ["in cell 1 one or more of the contact's atoms have at least four O neighbours, as in their oxide, which the mixed layer's thickness can miss; the barrier is that of this reacted interface", "in cell 1 the two interfaces together hold much more O than the semiconductor's formula gives, as the search could add and remove atoms; a real contact with less O to draw on could have another barrier", "at electron barriers under 0.37 eV the Fermi level is inside r²SCAN's own conduction band, whose electrons may hold the barrier up", "a negative interface energy may mean that the two crystals gain by reacting, or may come from where a free chemical potential was put in its range. The barrier is that of the arrangements found, and another search could give a different one", "the search could add or remove atoms at the chemical potentials given, as if from a reservoir, and the interface energy includes what that gained; had the two crystals been their only source, with pure elements left over, the same cells would give −1.78 J/m², or less if those elements reacted in turn"]}, "run_times": ["structure search with the learned potential PET-MAD (84 atoms): 570 s on 16 vCPUs (AMD EPYC).", "r²SCAN relaxation in our DFT code (84 atoms): 72 s on 16 vCPUs (Intel Xeon).", "r²SCAN single point in our DFT code (84 atoms): 290 s on 16 vCPUs (Intel Xeon)."]}